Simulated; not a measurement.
{"formula": "Ca4Ta2O9", "space_group": "P2_1/c", "property": "point defect", "of": {"defect": "V on Ta's site", "site": ["Ta", "4e", 0.174, 0.5079, 0.3358]}, "method": {"name": "r²SCAN supercell at one k-point, searched from several starting structures in PBEsol, relaxed in VASP, given its energies by single points in our DFT code, corrected for its size, and set against HSE06's band edges", "program": "VASP 6.6.1 for the supercells' structures, with our DFT code for their energies, our DFT code for the band edges and the permittivity, and pydefect 0.10.1 for the correction", "known_error": "Twenty-nine levels of Ti to Cu, nearly all in tetrahedral semiconductors, were 0.2 eV from measured ones on average, but both in gaps of over 3.5 eV were 0.8 too high; formation energies were 0.5 eV off for Schottky and Frenkel pairs, nearly all in halides, and a like calculation of neutral oxygen vacancies was 0.8 eV off. All those tests but the oxygen vacancies' had VASP's energies for the supercells, and not our DFT code's. The cells weren't relaxed again in our DFT code, which would usually change the energies only slightly. A capture's relaxation and emission peak are more sensitive to that."}, "notes": ["Where V has a partly filled d or f shell, its levels are less sure, since r²SCAN misplaces such a shell.", "The remaining notes are on the crystal's structure and ground state.", "In a wide-gap oxide of Ti, V, Nb, Ta, Mo or W, the gap in r²SCAN is typically 0 to 15% below the measured edge of absorption, by our tests."], "caution": "Some of these results are doubtful; see the notes after them.", "structure": {"cell": {"a": 9.807, "b": 5.519, "c": 17.046, "beta": 124.04}, "sites": [["Ca", "2a", 0, 0, 0], ["Ca", "2d", 0.5, 0, 0.5], ["Ca", "4e", 0.0463, 0.0196, 0.395], ["Ca", "4e", 0.2855, 0.5033, 0.7709], ["Ca", "4e", 0.3773, 0.0183, 0.0715], ["Ta", "4e", 0.174, 0.5079, 0.3358], ["Ta", "4e", 0.3322, 0.5105, 0.1641], ["O", "4e", 0.0458, 0.699, 0.7498], ["O", "4e", 0.1226, 0.6154, 0.4238], ["O", "4e", 0.172, 0.1702, 0.5533], ["O", "4e", 0.1979, 0.7039, 0.6293], ["O", "4e", 0.2236, 0.0923, 0.735], ["O", "4e", 0.2638, 0.2103, 0.4038], ["O", "4e", 0.378, 0.6783, 0.3987], ["O", "4e", 0.4434, 0.6183, 0.1069], ["O", "4e", 0.48, 0.2089, 0.2176]], "relaxed_in": "r²SCAN", "starting_structure": "a calculated one from the Materials Project"}, "values": {"host_band_gap_eV": 5.58, "stable_charges": [0, -1, -2, -3], "further_charges_may_be_stable": true, "transition_levels": [{"charges": "0/-1", "above_valence_band_eV": 3.4, "below_conduction_band_eV": 2.18}, {"charges": "-1/-2", "above_valence_band_eV": 4.29, "below_conduction_band_eV": 1.29}, {"charges": "-2/-3", "above_valence_band_eV": 5.25, "below_conduction_band_eV": 0.33}], "formation_energy_with_fermi_level_at_valence_band_top_eV": {"0": 0.79, "-1": 4.19, "-2": 8.47, "-3": 13.72}, "formation_energy_with_fermi_level_in_mid_gap_eV": 0.79, "growth_for_these_energies": {"favours_the_defect": "most", "chemical_potentials_from_elements_at_0_K_eV": {"V": -7.66, "Ta": -9.44}, "in_equilibrium_with": ["solid CaO from the Materials Project", "solid Ca₁₀V₆O₂₅ from the Materials Project"]}, "unpaired_electrons": {"0": 0, "-1": 1, "-2": 2, "-3": 3}, "capture_of_a_carrier": {"charge_before": -1, "captures": "hole", "zero_phonon_line_eV": 3.4, "relaxation_energy_eV": 0.97, "mean_phonon_energy_meV": 77, "huang_rhys_factor": 12.7, "classical_barrier_to_nonradiative_capture_eV": 1.52, "emission_peak_if_radiative_eV": 2.43, "emission_width_at_300_K_eV": 0.68}}, "ground_state": {"method": "r²SCAN", "program": "our DFT code", "energy_above_hull_meV_per_atom": 0, "magnetic_order": "none"}, "notes_on_the_results": {"notes": ["Charges from +4 to −4 were calculated, in a supercell of 120 atoms whose images lie 11.0 Å apart. There, at one mean-value k-point, away from Γ, VASP relaxed 44 defect structures with PBEsol, and then, with r²SCAN, the best at each charge that the defect held. A relaxation stops, often at its first step in the second functional, once it is predicted to gain under 4 meV more in the first or 8 meV in the second, and that gain is counted. One that runs out of steps may have up to 50 meV left. The size correction (after Kumagai and Oba) uses a static permittivity of 19 to 36 by axis. Of two sites it is on the one that is lowest at a charge of 0, by 0.01 eV in PBEsol. Its other charges were started only there, and on another site its levels may differ.", "Aligned by the mean electrostatic potential, HSE06's valence-band top lies 0.74 eV below r²SCAN's, and its conduction-band bottom 0.34 eV above r²SCAN's, whose gap is 4.50 eV with the supercell's settings. These values leave out spin–orbit coupling, which narrows the ground state's gap by 0.05 eV. Unless it is said below, a deep level stays put while those edges move, so its depth changes by that edge's shift.", "The formation energies and levels are from single points in our DFT code with r²SCAN, at the same k-point, on the structures that VASP relaxed: the perfect cell's and the defect's at charges of +3, +2, +1, 0, −1, −2, −3 and −4, and also as the trapped hole distorts it. The elements' energies are our DFT code's too, as the chemical potentials are. The structures, the spins, the orbitals that decide which states count and the relaxation that follows a capture are VASP's. So are r²SCAN's own gap and band edges above, and the energy by which the perfect crystal traps a carrier, which therefore compares only roughly with the energies here.", "At a charge of 0, it has 6 O at 1.74 to 2.27 Å, where Ta had 6 O at 1.91 to 2.14 Å. At a charge of −1, with one unpaired electron and 91% of the atoms' spin on one V, it has 6 O at 1.76 to 2.27 Å, where Ta had 6 O at 1.91 to 2.14 Å. At a charge of +2, it has 6 O at 1.76 to 2.03 Å, where Ta had 6 O at 1.91 to 2.14 Å, and lies 0.4 Å off the site, and 2 O atoms have moved 0.6 to 0.7 Å off their sites, and two O have formed a bond of 1.49 Å. At a charge of −2, with two unpaired electrons and 94% of the atoms' spin on one V, it has 6 O at 1.92 to 2.17 Å, where Ta had 6 O at 1.91 to 2.14 Å. At a charge of −3, with three unpaired electrons and 84% of the atoms' spin on one V, it has 6 O at 2.03 to 2.14 Å, where Ta had 6 O at 1.91 to 2.14 Å. At a charge of +1 the defect has the localised hole. It is shared by two O, which close from 2.72 to 2.34 Å and hold 53% and 34% of its orbital.", "At a charge of −1 the defect can capture a hole from the valence-band top, which frees 3.40 eV. The atoms then move, by 1.7 amu^½ Å in mass-weighted distance, and give 0.97 eV to phonons, so the emission peaks at 2.43 eV. Of that relaxation, 0.35 eV is the correction for the cell's size, mostly for the ions' polarisation beyond it. The motion and its forces are only those within the cell. By the forces that set off that motion, the phonons' mean energy is 77 meV, and so the Huang–Rhys factor is 13. That makes the band 0.64 eV wide at half its height in the cold, and 0.68 eV at 300 K. The two states' parabolas cross 1.5 eV up, which is the classical barrier to capture without light. Any error in HSE06's gap passes into these energies. Stiff modes rule the phonons' mean energy, so the Huang–Rhys factor is a lower bound. This isn't the light of a transition within V's own d or f shells, which wasn't calculated. The hole is taken from its band's edge, though by this method it first traps itself in this crystal, by 1.06 eV, which would lower the zero-phonon line by as much. In our tests in GaN, this method's emission peaks were 0.15 to 0.9 eV too low.", "These further numbers aren't settled. A state at a charge of +3 isn't counted, since this method can't put a further, loosely held hole on the same footing as the trapped first one. If it is counted, then by r²SCAN's own states, at +3, +2, +1, 0, −1, −2, −3 and −4, without the trapped one, (+3/+2) lies 0.93 eV above the valence-band top.", "A hole traps itself beside it by 1.09 eV, and in the perfect crystal by 1.06 eV, both by VASP, so the defect hardly binds it, and the energy and levels at a charge of +1 aren't counted. Whether a charge more positive than 0 is stable isn't known, since that turns on an energy that this method can't give.", "These numbers aren't settled, and are only for information. With the Fermi level at the valence-band top, the formation energy came out at −1.31 eV at a charge of +2 and −0.33 eV at +1. A localised carrier's energy is from an orbital of the distorted cell without it, and moves with its band edge from r²SCAN to HSE06. Counted from the valence-band top, the runs put the level (+2/+1) at 0.98 eV and the level (+1/0) at 1.12 eV.", "With the Fermi level at the valence-band top, the formation energy is 21.44 eV at a charge of −4. By these runs that charge is never stable, and in a larger cell the defect may not keep it.", "O₂ is taken as no richer than at 1000 K and 1 bar, and all else is at 0 K. With the Fermi level less than 1.39 eV below the conduction-band bottom its energy is below zero, so it would form until it had pushed the Fermi level back.", "The level (−2/−3) lies inside r²SCAN's own conduction band, and would leave the gap if it moved with that edge to HSE06's. By this method, the last electron at a charge of −3 is bound hardly more deeply, if at all, than one that traps itself in the perfect crystal, which gains 0.35 eV with its self-interaction avoided. So it may belong or pass to the host, and that charge may not be stable. An electron that might trap itself beside it wasn't sought. This V has no valence electron left to give once the defect's charge is 0, so at +2 the further holes are on the host's atoms. Only the nearest neighbours are listed, so longer bonds may be left out. In such a compound of Ta, HSE06's gap may be too wide as well as too narrow, and the levels' depths err with it. The edges' error also passes into the formation energies of charged states, and of those with a shallow or localised carrier."]}, "run_times": {"this_property": ["Our DFT code, r²SCAN single point (60 atoms, 16 k-points): 13 s on 16 vCPUs (AMD EPYC).", "Our DFT code, HSE06 single point with band energies (60 atoms, 8 k-points, bands at 3 k-points): 5.3 min on 32 vCPUs (AMD EPYC).", "Our DFT code, r²SCAN single point with band energies (60 atoms, 30 k-points, bands at 4 k-points): 22 s on 16 vCPUs (AMD EPYC).", "Our DFT code, r²SCAN DFPT Γ-point phonons, permittivity and Born charges with their ground state (60 atoms, 16 k-points, further k-points of its own for the field's response): 6.3 min on 16 vCPUs (AMD EPYC).", "pydefect, finite-size charge corrections, 56 runs: 2 to 9 s each on 4 vCPUs, summing to 2.6 min.", "Our DFT code, r²SCAN single point, 10 runs (120 atoms, 1 k-point): from 19 s to 9.4 min (spin-polarised, charged cell) on 4 vCPUs (Intel Xeon), summing to 46 min.", "Our DFT code, r²SCAN single point with band energies (60 atoms, 30 k-points, bands at 12 k-points): 5.3 min on 4 vCPUs (Intel Xeon).", "Its runs, timed or not, include those on the perfect crystal, and any on an element, but not those behind its hull of competing phases."]}}